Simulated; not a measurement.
{"formula": "Hf3Co2Si3", "space_group": "Cmcm", "property": "plasma frequency and Fermi velocity", "method": {"name": "r²SCAN", "program": "The DFT code and BoltzTraP2 26.3.1", "known_error": "In our tests on 28 metals, its plasma frequencies missed the measured ones by 13% in the median and were mostly too high, most of all in the magnets Fe and FeSn, at 1.7 and 2.6 times the measured."}, "notes": ["BoltzTraP2 interpolated the bands from 1072 irreducible k-points. The sums over the Fermi surface are at 300 K, without spin–orbit coupling. The plasma frequency is Drude's, unscreened. All electrons are taken to have one mean free path λ, which isn't calculated. Correlations that make electrons heavier are left out.", "These are the figures of the magnetic order that is given, and can change much with that order.", "The remaining notes are on the crystal's structure and ground state.", "r²SCAN puts the magnetic metals Cr, Fe and Co too low in energy beside many of their compounds, so one that has been made can seem unstable, most of all where that element is among its competing phases.", "r²SCAN can give a metal moments that are too large, or that the real one lacks, and can choose the wrong order."], "caution": "The crystal's structure or ground state is in some doubt; see the notes after the results.", "values": {"plasma_frequency_eV": 2.82, "rms_fermi_velocity_1e5_m_per_s": 3.06, "resistivity_times_mean_free_path_1e-16_ohm_m2": 20.5, "lowest_plasma_frequency_eV": 2.15, "highest_plasma_frequency_eV": 3.19, "resistivity_times_mean_free_path_along_best_axis_1e-16_ohm_m2": 16.1, "resistivity_times_mean_free_path_along_worst_axis_1e-16_ohm_m2": 34.0, "spin_polarisation_of_current_percent": 16}, "structure": {"cell": {"a": 3.817, "b": 9.865, "c": 12.755}, "sites": [["Hf", "4c", 0, 0.1334, 0.25], ["Hf", "8f", 0, 0.4238, 0.1164], ["Co", "8f", 0, 0.2796, 0.5805], ["Si", "4c", 0, 0.8334, 0.25], ["Si", "8f", 0, 0.1108, 0.0424]], "relaxed_in": "r²SCAN", "starting_structure": "a calculated one from the Materials Project"}, "ground_state": {"method": "r²SCAN", "program": "dft", "energy_above_hull_meV_per_atom": 11, "magnetic_order": "ferromagnetic", "kind_of_order_is_decided_in_this_method": false}, "notes_on_the_results": {"notes": ["The plasma frequency is 3.19 eV along b, 3.01 along a and 2.15 along c, with a root mean square of 2.82.", "The resistivity times λ is 16.1 × 10⁻¹⁶ Ω m² along b, 18.1 along a and 34.0 along c, with a harmonic mean of 20.5.", "The mean plasma frequency is 2.15 eV for the majority spin and 1.83 eV for the minority spin, which add in squares. In these sums the two spins have 0.19 and 0.30 states per eV and atom, with root-mean-square velocities of 3.76 and 2.52 × 10⁵ m/s. With one relaxation time, the current's spin polarisation is 16%, in favour of the majority spin.", "The remaining notes are on the crystal's structure and ground state.", "The magnetic order is undecided, since the lowest states are too close to rank with confidence."]}, "run_times": {"this_property": ["r²SCAN single point with band energies, 9 runs (16 atoms, 480 k-points, spin-polarised): from 40 s (bands at 68 k-points) to 73 s (bands at 320 k-points) on 16 vCPUs (AMD EPYC), summing to 8.9 min.", "BoltzTraP2, band interpolation and Boltzmann transport, 4 runs (16 atoms, 20 bands): from 4 s (68 irreducible k-points) to 10 s (1,072 irreducible k-points) on 4 vCPUs (Intel Xeon), summing to 24 s.", "Together these used 2.4 vCPU-hours."]}}